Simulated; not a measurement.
{"formula": "V5W4Mn", "space_group": "P4/mmm", "property": "magnetic moments under pressure", "method": {"name": "r²SCAN, from cells of slightly less and more volume with the shape and atoms relaxed, at 0 K", "program": "dft", "known_error": "In our tests of r²SCAN on three strongly magnetic metals, the net moment's fall with pressure was within 12% of the measured one in two of them, but three times too small in YFe₂, and in 29 crystals whose d ln m/d ln V was 1 or more, another meta-GGA found no magnetic order in half, and typically differed by a factor of two in the rest."}, "notes": ["The values leave out spin–orbit coupling.", "The remaining notes are on the crystal's structure and ground state.", "r²SCAN can give a metal moments that are too large, or that the real one lacks, and can choose the wrong order."], "structure": {"cell": {"a": 3.052, "c": 15.271}, "sites": [["V", "1a", 0, 0, 0], ["V", "2g", 0, 0, 0.202], ["V", "2g", 0, 0, 0.4028], ["W", "2h", 0.5, 0.5, 0.1008], ["W", "2h", 0.5, 0.5, 0.3027], ["Mn", "1d", 0.5, 0.5, 0.5]], "relaxed_in": "r²SCAN", "starting_structure": "a calculated one from the Alexandria database"}, "values": {"log_moment_slope_with_log_volume": 3.4, "hydrostatic_bulk_modulus_GPa": 201}, "ground_state": {"method": "r²SCAN", "program": "dft", "energy_above_hull_meV_per_atom": 26, "magnetic_order": "ferrimagnetic"}, "notes_on_the_results": {"notes": ["With 2% less and more volume (steps of 0.02 in ln V), and the shape and atoms relaxed, in the same magnetic order, the pressure changes by +4.17 and −3.89 GPa, which is a bulk modulus of 201 GPa. Each 1% of volume changes a by 0.34% and c by 0.33%.", "The integral of the spin density's size, which is 0.67 μB per atom, changes by −7.27% when squeezed and by +6.34% when stretched, so d ln m/d ln V is 3.40. The net moment changes by −0.035 and +0.020 μB per formula unit."]}, "run_times": {"this_property": ["r²SCAN relaxation in a fixed cell, 5 runs (10 atoms, 676 k-points, spin-polarised): from 32 s (3 steps) to 59 s (4 steps) on 16 vCPUs (Intel Xeon), summing to 3.5 min."]}}